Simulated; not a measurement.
{"subject": "Diffusion of one H adatom on bare α-Al₂O₃(0001)", "series": ["Adatoms on bare α-Al₂O₃(0001), in which the adatom changes", "H adatoms on bare faces of compounds and semiconductors, in which the substrate changes"], "substrate": "The cell has Al₅₆O₈₄ and one adatom, in 12.58 × 12.58 Å at 120°, and is 22.3 Å high. The slab was cut from the bulk crystal, with 4 Al–O₃–Al layers, of which the lowest is held. Its back is bare. Its lattice constants are r²SCAN+rVV10's. The clean slab was relaxed in each semilocal method, also from one random shake, which found nothing lower by over 0.02 eV.", "method": {"r²SCAN+rVV10": "Plane-wave PAW in the DFT code, with a cutoff of 570 eV (the middle of a smooth one), 2 × 2 k-points centred on Γ, Gaussian smearing of 0.01 eV extrapolated to zero, and a dipole correction. Spin is collinear, with a free moment. Each site and saddle is converged to 0.03 eV/Å on DFT's own forces, and each saddle's DFT curvature along its path is negative or nearly zero, unless a doubt says otherwise. Forces had an SCF tolerance of 1e-6 eV an atom, which is looser than the default. Each energy had the default, and the program's search for lower electronic states.", "rev-vdW-DF2": "Converged in the same way in the same cell, with a cutoff of 510 eV. r²SCAN+rVV10's points didn't give its barriers, so it had a search of its own, from those paths.", "PBEsol": "Converged in the same way in the same cell, with a cutoff of 510 eV. r²SCAN+rVV10's points didn't give its barriers, so it had a search of its own, from those paths.", "HSE06+D3(BJ)": "Single points on r²SCAN+rVV10's structures, at 510 eV, with the search for lower electronic states. D3 has its published weights, under which its coefficients can jump along a path, so the barriers are HSE06's without it. Only each route's highest saddle was repeated.", "search": "The learned potential PET-MAD-S v1.6.0 and then PET-OMat-S v1.0.0, corrected to this case's 235 r²SCAN+rVV10 points, proposed the structures. From 11 unlike places it found 15 sites and traced 94 paths between sites. Exchange with the surface's atoms isn't covered. Every energy here is DFT's, but which sites a saddle joins, and the stability of each point in other directions, rest on that corrected potential. Routes that stop at a minimum beneath the surface weren't sought.", "left_out": "The energies have no zero-point or thermal part, and no spin–orbit coupling. The cell is neutral, and the surface has no defects but those named."}, "known_errors": ["Against 87 measured barriers on flat faces, mostly of metals, r²SCAN+rVV10's median error is 26% (0.08 eV), more often too high than too low, which misses our mark of 20%. Between cases that share an adatom or a substrate and differ by over 0.1 eV, it has the right order in 169 of 186 pairs, with a mean error of 47% of the mean difference. The measurements have errors too, and those of different laboratories sometimes differ severalfold. Only 9 of them aren't on metals (Ge(001), Si(001), TiO2(110), graphene), and there the median error is 31% (0.09 eV), or 26% in PBEsol.", "Against 26 measured adsorption energies of metal atoms, nearly all on metals, r²SCAN+rVV10's median error is 26% (0.53 eV; always guessing the measured median gives 15%), and it binds too strongly in 21. That misses our mark of 10%.", "A harder search from other starts, begun on another potential, was made for 19 random cases of this sort (4 slower ones, on the less symmetric faces above all, had not ended, and may do worse). It changed 1 of 18 barriers by over 0.03 eV (+0.12 eV), and 3 more had a value in only one of the searches. Rearranged structures are only met by chance, and it met one over 0.1 eV below the usual search's lowest in 4 of those cases. In one its lowest site was 0.1 eV (3%) lower.", "Thicker or wider slabs of this sort weren't tried with an adatom."], "meanings": "An adsorption energy is from the clean slab and the free atom, and is negative where the atom binds. A barrier for hopping is the highest saddle on the lowest route that was found from the adatom's lowest site to a copy of it, less that site's energy. A structure counts as rearranged, and not as a site, if an atom of the slab has left its place, or if the adatom lies over 2 Å below where it would touch the slab from above (by covalent radii).", "doubts": ["Some of these results are doubtful; see the notes after them."], "energies_eV": {"adsorption energy": {"r²SCAN+rVV10": -1.197, "rev-vdW-DF2": -1.272, "PBEsol": -1.219, "HSE06+D3(BJ)": -1.134}}, "not_found": ["r²SCAN+rVV10 has no barrier for hopping in the easiest direction, as it didn't converge on the starting site.", "rev-vdW-DF2 has no barrier for hopping in the easiest direction, as its search ended with no route whose site and highest saddle it had both matched to converged ones.", "PBEsol has no barrier for hopping in the easiest direction, as its search ended with no route whose site and highest saddle it had both matched to converged ones."], "agreement_between_methods": ["The adsorption energy spans 0.138 eV among these 4 methods, or 11% of their mean size.", "They agree on the sign of each energy that more than one of them gives."], "sites_and_saddles_in_r²SCAN+rVV10": {"lowest site": {"nearest_neighbours_A": "1 O at 0.97", "height_over_the_clean_slab's_outermost_atom_A": 0.68, "most_displaced_atom_of_the_slab": "Al, by 0.66 Å", "adatom's_Bader_charge_e": 0.62, "adatom's_Hirshfeld_moment_muB": 0.02, "cell's_moment_muB": 1.0, "highest_filled_and_lowest_empty_level_at_the_sampled_k_points_from_the_vacuum_eV": {"r²SCAN+rVV10": [-3.96, -1.85], "HSE06+D3(BJ)": [-4.25, -1.67]}, "atoms_around_the_adatom_A": "H 0.00 0.00 0.00; O -0.46 0.44 -0.74; O 1.19 -1.58 -0.87; Al -0.20 -1.13 -2.07; Al -2.14 1.07 -0.06; Al 0.71 1.56 -1.71; O -1.33 -2.00 -0.84; O 2.21 1.09 -0.85; Al 2.55 -0.56 -1.12; O 1.01 0.05 -2.94; O 0.32 3.05 -0.81; O -3.23 -0.02 -0.87; O -1.74 -0.64 -3.00; O -2.25 2.61 -0.86; O -0.66 1.97 -2.96; Al -2.86 -1.55 -1.68; Al -1.09 -3.66 -0.67; Al 1.62 -3.15 -1.66; O 0.22 -2.70 -3.00"}, "other site 1": {"energy_over_the_lowest_site_eV": 0.31, "nearest_neighbours_A": "1 O at 0.96", "height_over_the_clean_slab's_outermost_atom_A": 0.77, "most_displaced_atom_of_the_slab": "Al, by 0.74 Å", "adatom's_Bader_charge_e": 0.64, "adatom's_Hirshfeld_moment_muB": 0.0, "cell's_moment_muB": 1.0, "highest_filled_and_lowest_empty_level_at_the_sampled_k_points_from_the_vacuum_eV": {"r²SCAN+rVV10": [-3.31, -1.91]}, "atoms_around_the_adatom_A": "H 0.00 0.00 0.00; O -0.30 -0.25 -0.88; Al -0.03 -1.95 -1.49; Al 0.96 0.81 -2.12; O 0.62 2.21 -0.92; O 2.27 0.26 -0.96; Al -1.88 0.26 -1.77; O -2.22 1.75 -0.89; O 1.53 -2.42 -0.95; Al -0.94 2.85 -0.84; O -2.97 -0.86 -0.89; O 1.17 -0.87 -2.99; O -1.33 -2.92 -0.93; O -0.72 1.20 -3.04; Al 2.69 -1.29 -1.71; O -1.43 -1.25 -2.91; Al 3.55 1.26 -0.20; Al -2.75 -2.40 -1.98; Al 1.80 3.32 -1.75; O 2.04 1.91 -3.11"}, "other site 2": {"energy_over_the_lowest_site_eV": 0.339, "nearest_neighbours_A": "1 O at 0.96", "height_over_the_clean_slab's_outermost_atom_A": 0.78, "most_displaced_atom_of_the_slab": "Al, by 0.74 Å", "adatom's_Bader_charge_e": 0.63, "adatom's_Hirshfeld_moment_muB": 0.0, "cell's_moment_muB": 1.0, "highest_filled_and_lowest_empty_level_at_the_sampled_k_points_from_the_vacuum_eV": {"r²SCAN+rVV10": [-3.27, -1.91]}, "atoms_around_the_adatom_A": "H 0.00 0.00 0.00; O -0.21 -0.23 -0.91; Al 0.05 -1.93 -1.51; Al 1.00 0.82 -2.15; O 0.73 2.22 -0.94; O 2.34 0.23 -0.93; Al -1.85 0.25 -1.78; O -2.11 1.77 -0.91; O 1.62 -2.41 -0.96; Al -0.83 2.87 -0.87; O -2.92 -0.85 -0.94; O -1.24 -2.91 -0.93; O -0.61 1.22 -3.06; O 1.27 -0.85 -3.00; O -1.32 -1.24 -2.93; Al 2.79 -1.32 -1.75; Al 3.66 1.27 -0.75; Al -2.67 -2.36 -1.97"}}, "in_the_other_searches": {"rev-vdW-DF2": {"lowest site": {"nearest_neighbours_A": "1 O at 0.98", "size_of_the_adatom's_moment_muB": 0.03}}, "PBEsol": {"lowest site": {"nearest_neighbours_A": "1 O at 0.98", "size_of_the_adatom's_moment_muB": 0.02}}}, "clean_surface": {"band_edges_on_a_Γ_centred_3x3_mesh_from_the_vacuum_eV": {"r²SCAN+rVV10": [-6.64, -1.28], "HSE06+D3(BJ)": [-7.36, -1.19]}, "the_same_at_the_k_points_of_the_adatom's_runs,_which_can_miss_the_edges": {"r²SCAN+rVV10": [-6.65, -1.28], "HSE06+D3(BJ)": [-7.36, -1.19]}}, "free_atom": {"moment_muB": {"r²SCAN+rVV10": 1.0, "rev-vdW-DF2": 1.0, "PBEsol": 1.0, "HSE06+D3(BJ)": 1.0}}, "notes_on_the_results": {"doubts": ["The search in r²SCAN+rVV10, rev-vdW-DF2 and PBEsol stopped at its limit of paths or time, with rival routes untraced, so a barrier may be too high."]}, "run_times": ["r²SCAN+rVV10 relaxation of a clean slab (140 atoms): 122 s on 16 vCPUs (AMD EPYC).", "search for sites and paths on the learned potential PET-MAD-S v1.6.0 (141 atoms): 210 s on 16 vCPUs (Intel Xeon).", "r²SCAN+rVV10 single points that steer the search in the DFT code, 27 runs (141 atoms): 107 to 663 s each on 16 vCPUs (AMD EPYC, AMD EPYC 9755, Intel Xeon, Intel Xeon 6975P-C).", "search for sites and paths on the learned potential PET-OMat-S v1.0.0, corrected to the DFT points so far, 16 runs (141 atoms): 1,495 to 15,502 s each on 16 vCPUs (AMD EPYC, Intel Xeon).", "r²SCAN+rVV10 points that settle a minimum, and its search for lower states, in the DFT code, 3 runs (141 atoms): 486 to 1,033 s each on 16 vCPUs (AMD EPYC).", "r²SCAN+rVV10 points that settle a saddle, and its search for lower states, in the DFT code, 4 runs (141 atoms): 604 to 1,764 s each on 16 vCPUs (AMD EPYC, Intel Xeon).", "r²SCAN+rVV10 points that settle a minimum, and its search for lower states, in the DFT code, 4 runs (141 atoms): 74 to 105 s each on one H100.", "r²SCAN+rVV10 points that settle a saddle, and its search for lower states, in the DFT code, 7 runs (141 atoms): 46 to 157 s each on one H100.", "r²SCAN+rVV10 single points that steer the search in the DFT code, 16 runs (141 atoms): 9 to 31 s each on one H100.", "r²SCAN+rVV10 single point of a clean slab, with the search for lower states, in the DFT code (140 atoms): 86 s on 16 vCPUs (AMD EPYC).", "r²SCAN+rVV10 states of a free atom in the DFT code (1 atoms): 39 s on 8 vCPUs (AMD EPYC).", "r²SCAN+rVV10 single point of a clean slab, for its band edges, in the DFT code (140 atoms): 7 s on one H200.", "rev-vdW-DF2 relaxation of a clean slab, 2 runs (140 atoms): 38 to 156 s each on 16 vCPUs (AMD EPYC).", "rev-vdW-DF2 single point of a clean slab, with the search for lower states, in the DFT code (140 atoms): 111 s on 16 vCPUs (AMD EPYC).", "rev-vdW-DF2 states of a free atom in the DFT code (1 atoms): 23 s on 8 vCPUs (AMD EPYC).", "rev-vdW-DF2 points that settle a minimum, and its search for lower states, in the DFT code, 2 runs (141 atoms): 46 to 60 s each on one H100.", "rev-vdW-DF2 single points that steer the search in the DFT code, 16 runs (141 atoms): 12 to 22 s each on one H100.", "rev-vdW-DF2 points that settle a saddle, and its search for lower states, in the DFT code (141 atoms): 101 s on one H100.", "PBEsol relaxation of a clean slab, 2 runs (140 atoms): 20 to 128 s each on 16 vCPUs (AMD EPYC).", "PBEsol single point of a clean slab, with the search for lower states, in the DFT code (140 atoms): 84 s on 16 vCPUs (AMD EPYC).", "PBEsol states of a free atom in the DFT code (1 atoms): 8 s on 8 vCPUs (AMD EPYC).", "PBEsol points that settle a minimum, and its search for lower states, in the DFT code, 2 runs (141 atoms): 42 to 73 s each on one H100.", "PBEsol single points that steer the search in the DFT code, 16 runs (141 atoms): 11 to 18 s each on one H100.", "PBEsol points that settle a saddle, and its search for lower states, in the DFT code, 2 runs (141 atoms): 47 to 139 s each on one H100.", "HSE06+D3(BJ) single point of a clean slab, with the search for lower states, in the DFT code (140 atoms): 36 s on one H200.", "HSE06+D3(BJ) states of a free atom in the DFT code (1 atoms): 17 s on 8 vCPUs (AMD EPYC).", "HSE06+D3(BJ) single point of a clean slab, for its band edges, in the DFT code (140 atoms): 9 s on one H200.", "HSE06+D3(BJ) single points, with the search for lower states, in the DFT code (141 atoms): 35 s on one H100."]}